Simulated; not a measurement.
{"subject": "Diffusion of Ta along the coincidence interface of Rh(111) with β-Si3N4(0001)", "series": ["Solutes and the host's own atoms diffusing along the coincidence interface of Rh(111) with β-Si3N4(0001), in which the moving element changes", "Diffusion of Ta along interfaces of Rh (fcc), in which the liner or cap changes"], "method": "Plane-wave PAW r²SCAN, at a cutoff of 510 eV, with no spin–orbit coupling, zero-point energy, tunnelling or entropy. The periodic cell has 293 sites and one defect, 13.4 Å from its images. Its size is fixed, as are the atoms at its second interface, 10.7 Å away through the Rh and 12.0 Å on the other side. The perfect crystal's cell has 108 sites, and meshes that are about as dense. A learned potential proposed the defect's forms and the hops between them, some of several atoms at once, from 4.4 Å into the Rh, where heights are negative, to 1.0 Å beyond the interface. The guest wasn't tried on the sites of the Si3N4 or inside that, where it may lie lower. An optimiser of ours then relaxed on r²SCAN's forces the forms that might be lowest, and the forms and saddles of the lowest routes, aiming at 0.03 eV/Å, on 2 k-points and with a Gaussian smearing of 0.25 eV. Those runs had no spin. It passed by those of the host's hops that the potential, corrected by the case's DFT results, put about 0.3 eV or more under their route's top. Hops in which atoms pass from site to site in a ring round the cell were left out. Each relaxed hop was traced from end to end, in steps that move no atom by more than about 1 Å, so a short one may have no points but its ends and its top. No frequencies were calculated. Each energy is a single point on 19 k-points, with a search for lower electronic states, extrapolated from a smearing of 0.15 eV. There the program solves a few k-points and interpolates to the rest, and the search's trials take a coarser mesh. The other methods are such single points on r²SCAN's deciding structures, on 19 k-points, scaled to their own volume of Rh: PBEsol (480 eV, lengths × 0.9943) and RPBE (480 eV, lengths × 1.0142). Lengths, charges and moments are r²SCAN's. A route is a chain of hops that carries Ta on without end, at least partly along the named direction, and its migration barrier is its highest point over that defect's lowest form. A guest and its vacancy or extra atom travel together, within about half the cell's width, so routes on which they part are left out. Each activation energy counts from the lowest state in its own cell, so where the interface binds the mover it can have a higher one than the crystal and still carry more. An activation energy adds the cost of forming that defect from the lowest state of Ta in the same cell, with the host's atoms taken from or given to the perfect crystal.", "known_errors": "In random cases without a gap, a second search, twice as hard and on another potential, changed the easiest direction's value by 0.03 eV on average (2% of the mean value), and by over 0.1 eV in 4 of 32, and the other direction's by 0.02 eV on average (1% of the mean value), and by over 0.1 eV in 3 of 32. In tests, mostly of metals' grain boundaries, a new search in a cell of about twice the area changed the easiest direction's value by 0.15 eV on average (8% of the mean value), and by over 0.1 eV in 7 of 12, and the other direction's by 0.13 eV on average (6% of the mean value), and by over 0.1 eV in 3 of 11. One ordered boundary or interface at 0 K isn't a real one, which is more disordered and has many routes.", "lab_check": "This sort missed its lab check, of activation energies along wires' interfaces. Differences between liners or caps were off by 0.39 eV, or 128% of their measured size. Real liners and caps are often amorphous, and ours are crystals.", "clean_interface": {"method": "r²SCAN", "surface_cells_of_wire_and_partner": [25, 3], "angle_between_their_shortest_lattice_vectors_deg": 30.0, "wire_strain_percent": 0, "partner_principal_strains_percent": [2.0, 2.0], "wire_thickness_A": 10.7, "partner_thickness_A": 12.0, "wire_atoms_in_a_full_layer": 25, "wire_atoms_added_at_the_interface": 0, "wires_outer_layers": [{"atoms": 25, "spacing_from_the_partners_first_layer_A": 1.95}], "pairs_across_the_interface": {"Rh-N": {"shortest_A": 2.08, "within_2.56_A": {"pairs_per_nm2": 11.5, "mean_A": 2.2}}, "Rh-Si": {"shortest_A": 2.26, "within_3.04_A": {"pairs_per_nm2": 19.2, "mean_A": 2.67}}}, "work_of_separation_J_m2": 2.5, "work_of_parting_one_layer_within_the_wire_J_m2": 3.88, "found_by": "learned potentials' searches over translations and the number of the wire's atoms, with the lowest forms relaxed in r²SCAN. The orientation and termination were chosen, and the interface was kept sharp."}, "in_the_perfect_crystal": [{"defect": "Ta on a site", "searched": {"PET-MAD": {"starts": 5, "forms": 1}, "r²SCAN": {"forms": 1}}, "forms": [{"form": "A", "Ta": {"neighbours_A": {"Rh": [2.69, 2.69, 2.69, 2.69, 2.69, 2.69, 2.69, 2.69, 2.69, 2.69, 2.69, 2.69]}, "next_atom_beyond_those_A": 3.8, "Voronoi_volume_A3": 13.7, "from_the_nearest_Rh_site_A": 0.0, "Bader_charge_e": 1.63}, "over_the_lowest_form_eV": {"r²SCAN": 0.0}}], "lowest_form_over_the_lowest_state_of_Ta_here_eV": {"r²SCAN": 0.0, "PBEsol": 0.0, "RPBE": 0.0}}, {"defect": "Ta in place of Rh, with one Rh vacancy", "searched": {"PET-MAD": {"starts": 20, "forms": 7, "paths": 21}, "r²SCAN": {"forms": 5, "paths": 2, "further_tops_looked_at": 3}}, "forms": [{"form": "A", "Ta": {"neighbours_A": {"Rh": [2.67, 2.67, 2.67, 2.67, 2.69, 2.69, 2.7, 2.7, 2.7, 2.71, 2.71, 2.74]}, "next_atom_beyond_those_A": 3.77, "Voronoi_volume_A3": 13.8, "from_the_nearest_Rh_site_A": 0.05, "Bader_charge_e": 1.63}, "emptiest_Rh_site_before_it_was_emptied": {"neighbours_A": {"Rh": [2.69, 2.69, 2.69, 2.69, 2.69, 2.69, 2.69, 2.69, 2.69, 2.69, 2.69, 2.69]}, "next_atom_beyond_those_A": 3.8, "Voronoi_volume_A3": 13.7}, "nearest_atom_to_that_site_now_A": 2.63, "Ta_to_that_A": 5.33, "over_the_lowest_form_eV": {"r²SCAN": 0.0}}, {"form": "B", "Ta": {"neighbours_A": {"Rh": [2.69, 2.69, 2.69, 2.69, 2.69, 2.69, 2.69, 2.69, 2.69, 2.69, 2.69, 2.69]}, "next_atom_beyond_those_A": 3.8, "Voronoi_volume_A3": 13.8, "from_the_nearest_Rh_site_A": 0.0, "Bader_charge_e": 1.63}, "emptiest_Rh_site_before_it_was_emptied": {"neighbours_A": {"Rh": [2.69, 2.69, 2.69, 2.69, 2.69, 2.69, 2.69, 2.69, 2.69, 2.69, 2.69, 2.69]}, "next_atom_beyond_those_A": 3.8, "Voronoi_volume_A3": 13.7}, "nearest_atom_to_that_site_now_A": 2.62, "Ta_to_that_A": 7.11, "over_the_lowest_form_eV": {"r²SCAN": 0.07}}, {"form": "C", "Ta": {"neighbours_A": {"Rh": [2.63, 2.63, 2.63, 2.63, 2.69, 2.69, 2.72, 2.72, 2.72, 2.72, 2.74]}, "next_atom_beyond_those_A": 3.7, "Voronoi_volume_A3": 14.8, "from_the_nearest_Rh_site_A": 0.08, "Bader_charge_e": 1.62}, "emptiest_Rh_site_before_it_was_emptied": {"neighbours_A": {"Rh": [2.69, 2.69, 2.69, 2.69, 2.69, 2.69, 2.69, 2.69, 2.69, 2.69, 2.69, 2.69]}, "next_atom_beyond_those_A": 3.8, "Voronoi_volume_A3": 13.7}, "nearest_atom_to_that_site_now_A": 2.6, "Ta_to_that_A": 2.6, "over_the_lowest_form_eV": {"r²SCAN": 0.15}}, {"form": "D", "Ta": {"neighbours_A": {"Rh": [2.68, 2.68, 2.68, 2.68, 2.69, 2.69, 2.69, 2.69, 2.69, 2.69, 2.71, 2.71]}, "next_atom_beyond_those_A": 3.79, "Voronoi_volume_A3": 13.8, "from_the_nearest_Rh_site_A": 0.0, "Bader_charge_e": 1.62}, "emptiest_Rh_site_before_it_was_emptied": {"neighbours_A": {"Rh": [2.69, 2.69, 2.69, 2.69, 2.69, 2.69, 2.69, 2.69, 2.69, 2.69, 2.69, 2.69]}, "next_atom_beyond_those_A": 3.8, "Voronoi_volume_A3": 13.7}, "nearest_atom_to_that_site_now_A": 2.64, "Ta_to_that_A": 4.65, "over_the_lowest_form_eV": {"r²SCAN": 0.18}}], "lowest_form_over_the_lowest_state_of_Ta_here_eV": {"r²SCAN": 1.7, "PBEsol": 1.94, "RPBE": 1.6}, "main_hops": [{"hop": 1, "between_forms": ["C", "C"], "atoms_that_move_A": [["Ta", 2.52]], "Ta_at_the_top": {"neighbours_A": {"Rh": [2.45, 2.45, 2.45, 2.45, 2.92, 2.92, 2.92, 2.93]}, "next_atom_beyond_those_A": 3.53, "Voronoi_volume_A3": 17.2, "Bader_charge_e": 1.61}, "top_over_its_two_ends_eV": {"r²SCAN": [1.72, 1.72]}, "top_over_the_lowest_form_eV": {"r²SCAN": 1.88}}, {"hop": 2, "between_forms": ["C", "D"], "atoms_that_move_A": [["Rh", 2.62]], "Rh_at_the_top": {"neighbours_A": {"Rh": [2.46, 2.47, 2.47, 2.47, 2.88, 2.89, 2.9, 2.93]}, "next_atom_beyond_those_A": 3.48, "Voronoi_volume_A3": 17.2, "Bader_charge_e": 0.06}, "top_over_its_two_ends_eV": {"r²SCAN": [1.86, 1.83]}, "top_over_the_lowest_form_eV": {"r²SCAN": 2.01}}], "lowest_route_in_any_direction": {"hops_in_a_repeat": 7, "repeat_A": 2.69, "highest_hop": 2, "migration_barrier_eV": {"r²SCAN": 2.01, "PBEsol": 2.12, "RPBE": 1.86}}}, {"defect": "Ta as an interstitial, or on a site beside an interstitial Rh atom", "not_calculated": "The learned potential put this defect's forms, and any routes that it found, over 1 eV above another's."}], "at_the_interface": [{"defect": "Ta on a site", "searched": {"PET-MAD": {"starts": 34, "forms": 18}, "r²SCAN": {"forms": 2}}, "forms": [{"form": "A", "Ta": {"height_A": -0.82, "neighbours_A": {"N": [2.02]}, "next_atom_beyond_those_A": 2.64, "Voronoi_volume_A3": 14.3, "from_the_nearest_Rh_site_A": 0.09, "Bader_charge_e": 1.8}, "over_the_lowest_form_eV": {"r²SCAN": 0.0}}], "lowest_form_over_the_lowest_state_of_Ta_here_eV": {"r²SCAN": 0.0, "PBEsol": 0.0, "RPBE": 0.0}}, {"defect": "Ta in place of Rh, with one Rh vacancy", "searched": {"PET-MAD": {"starts": 292, "forms": 295, "paths": 345}, "r²SCAN": {"forms": 22, "paths": 15, "further_tops_looked_at": 5}}, "forms": [{"form": "A", "Ta": {"height_A": -0.84, "neighbours_A": {"N": [2.01]}, "next_atom_beyond_those_A": 2.6, "Voronoi_volume_A3": 13.7, "from_the_nearest_Rh_site_A": 0.12, "Bader_charge_e": 1.82}, "emptiest_Rh_site_before_it_was_emptied": {"height_A": -1.06, "neighbours_A": {"N": [2.18], "Si": [2.34]}, "next_atom_beyond_those_A": 2.64, "Voronoi_volume_A3": 13.1}, "nearest_atom_to_that_site_now_A": 2.07, "Ta_to_that_A": 4.35, "over_the_lowest_form_eV": {"r²SCAN": 0.0}}, {"form": "B", "Ta": {"height_A": -0.87, "neighbours_A": {"N": [2.04]}, "next_atom_beyond_those_A": 2.62, "Voronoi_volume_A3": 15.8, "from_the_nearest_Rh_site_A": 0.05, "Bader_charge_e": 1.77}, "emptiest_Rh_site_before_it_was_emptied": {"height_A": -0.9, "neighbours_A": {"N": [2.08]}, "next_atom_beyond_those_A": 2.64, "Voronoi_volume_A3": 14.3}, "nearest_atom_to_that_site_now_A": 2.21, "Ta_to_that_A": 2.65, "over_the_lowest_form_eV": {"r²SCAN": 1.34}}, {"form": "C", "Ta": {"height_A": 0.03, "neighbours_A": {"N": [2.11, 2.15, 2.36], "Rh": [2.39, 2.5]}, "next_atom_beyond_those_A": 2.78, "Voronoi_volume_A3": 15.3, "from_the_nearest_Rh_site_A": 1.57, "Bader_charge_e": 2.06}, "emptiest_Rh_site_before_it_was_emptied": {"height_A": -0.9, "neighbours_A": {"N": [2.08]}, "next_atom_beyond_those_A": 2.64, "Voronoi_volume_A3": 14.3}, "nearest_atom_to_that_site_now_A": 1.7, "Ta_to_that_A": 1.7, "over_the_lowest_form_eV": {"r²SCAN": 1.83}}], "lowest_form_over_the_lowest_state_of_Ta_here_eV": {"r²SCAN": 0.67, "PBEsol": 0.74, "RPBE": 0.71}, "main_hops": [{"hop": 1, "between_forms": ["one that isn't listed", "one that isn't listed"], "atoms_that_move_A": [["Rh", 2.63]], "Rh_at_the_top": {"height_A": -1.17, "neighbours_A": {"Ta": [2.38], "Si": [2.4], "Rh": [2.44, 2.52, 2.69, 2.72]}, "next_atom_beyond_those_A": 3.19, "Voronoi_volume_A3": 17.9, "Bader_charge_e": -0.41}, "top_over_the_lowest_form_eV": {"r²SCAN": 2.28}}, {"hop": 2, "between_forms": ["one that isn't listed", "one that isn't listed"], "atoms_that_move_A": [["Rh", 2.09]], "Rh_at_the_top": {"height_A": -0.9, "neighbours_A": {"Si": [2.25], "Rh": [2.48, 2.57, 2.59, 2.86], "N": [2.77]}, "next_atom_beyond_those_A": 3.0, "Voronoi_volume_A3": 17.0, "Bader_charge_e": -0.41}, "top_over_the_lowest_form_eV": {"r²SCAN": 2.36}}, {"hop": 3, "between_forms": ["B", "C"], "atoms_that_move_A": [["Ta", 1.65]], "Ta_at_the_top": {"height_A": -0.26, "neighbours_A": {"N": [2.06, 2.49], "Rh": [2.42, 2.5]}, "next_atom_beyond_those_A": 2.87, "Voronoi_volume_A3": 16.5, "Bader_charge_e": 1.9}, "top_over_its_two_ends_eV": {"r²SCAN": [1.05, 0.55]}, "top_over_the_lowest_form_eV": {"r²SCAN": 2.38}}], "lowest_route_along_[-101]": {"hops_in_a_repeat": 37, "repeat_A": {"[-101]": 6.72, "[1-21]": 11.64}, "highest_hop": 3, "migration_barrier_eV": {"r²SCAN": 2.38, "PBEsol": 2.42, "RPBE": 2.22}}, "lowest_route_along_[1-21]": {"hops_in_a_repeat": 37, "repeat_A": {"[-101]": 6.72, "[1-21]": 11.64}, "highest_hop": 3, "migration_barrier_eV": {"r²SCAN": 2.38, "PBEsol": 2.42, "RPBE": 2.22}}}, {"defect": "Ta as an interstitial, or on a site beside an interstitial Rh atom", "searched": {"PET-MAD": {"starts": 267, "forms": 103, "paths": 917}, "r²SCAN": {"forms": 25, "paths": 10, "further_tops_looked_at": 18}}, "forms": [{"form": "A", "Ta": {"height_A": 1.02, "neighbours_A": {"N": [2.0, 2.19, 2.19, 2.5], "Rh": [2.35]}, "next_atom_beyond_those_A": 2.83, "Voronoi_volume_A3": 13.2, "from_the_nearest_Rh_site_A": 2.02, "Bader_charge_e": 2.14}, "host_atoms_well_off_their_sites": 1, "over_the_lowest_form_eV": {"r²SCAN": 0.0}}, {"form": "B", "Ta": {"height_A": 1.17, "neighbours_A": {"N": [2.13, 2.2, 2.22]}, "next_atom_beyond_those_A": 2.46, "Voronoi_volume_A3": 12.9, "from_the_nearest_Rh_site_A": 2.27, "Bader_charge_e": 2.04}, "over_the_lowest_form_eV": {"r²SCAN": 0.1}}, {"form": "C", "Ta": {"height_A": -0.82, "neighbours_A": {"N": [2.01]}, "next_atom_beyond_those_A": 2.63, "Voronoi_volume_A3": 14.2, "from_the_nearest_Rh_site_A": 0.09, "Bader_charge_e": 1.81}, "Rh_atom_farthest_off_a_site": {"height_A": 1.3, "neighbours_A": {"N": [2.02, 2.34, 2.67], "Si": [2.48, 2.69, 2.7], "Rh": [2.57, 2.69]}, "next_atom_beyond_those_A": 2.83, "Voronoi_volume_A3": 14.5, "from_the_nearest_Rh_site_A": 2.39}, "Ta_to_that_A": 3.99, "host_atoms_well_off_their_sites": 1, "over_the_lowest_form_eV": {"r²SCAN": 0.2}}, {"form": "D", "Ta": {"height_A": -0.92, "neighbours_A": {"N": [2.48, 3.17], "Rh": [2.6, 2.61, 2.66, 2.68, 2.71, 2.72, 2.74, 2.75, 2.89], "Si": [3.07]}, "next_atom_beyond_those_A": 3.49, "Voronoi_volume_A3": 14.9, "from_the_nearest_Rh_site_A": 0.27, "Bader_charge_e": 1.64}, "Rh_atom_farthest_off_a_site": {"height_A": 1.23, "neighbours_A": {"N": [2.07, 2.26, 2.43], "Si": [2.36, 2.7], "Rh": [2.51, 2.69]}, "next_atom_beyond_those_A": 2.83, "Voronoi_volume_A3": 14.3, "from_the_nearest_Rh_site_A": 2.26}, "Ta_to_that_A": 3.83, "host_atoms_well_off_their_sites": 1, "over_the_lowest_form_eV": {"r²SCAN": 1.07}}, {"form": "E", "Ta": {"height_A": -1.21, "neighbours_A": {"Rh": [2.36, 2.53, 2.54, 2.58, 2.6, 2.6, 2.64, 2.8, 2.96], "Si": [3.02]}, "next_atom_beyond_those_A": 3.15, "Voronoi_volume_A3": 14.0, "from_the_nearest_Rh_site_A": 0.26, "Bader_charge_e": 1.6}, "Rh_atom_farthest_off_a_site": {"height_A": 0.37, "neighbours_A": {"N": [2.09, 2.26, 2.71], "Rh": [2.32, 2.51], "Ta": [2.36], "Si": [2.55]}, "next_atom_beyond_those_A": 2.84, "Voronoi_volume_A3": 12.7, "from_the_nearest_Rh_site_A": 1.89}, "Ta_to_that_A": 2.36, "host_atoms_well_off_their_sites": 1, "over_the_lowest_form_eV": {"r²SCAN": 1.7}}, {"form": "F", "Ta": {"height_A": 0.5, "neighbours_A": {"N": [2.06, 2.11, 2.17], "Rh": [2.36, 2.39], "Si": [2.53]}, "next_atom_beyond_those_A": 2.65, "Voronoi_volume_A3": 11.4, "from_the_nearest_Rh_site_A": 1.91, "Bader_charge_e": 1.97}, "over_the_lowest_form_eV": {"r²SCAN": 1.87}}], "lowest_form_over_the_lowest_state_of_Ta_here_eV": {"r²SCAN": 1.14, "PBEsol": 1.01, "RPBE": 1.17}, "main_hops": [{"hop": 1, "between_forms": ["F", "C"], "atoms_that_move_A": [["Rh", 2.74], ["Rh", 2.53], ["Ta", 1.84]], "Ta_at_the_top": {"height_A": 0.15, "neighbours_A": {"N": [2.16, 2.2], "Rh": [2.36, 2.37, 2.37]}, "next_atom_beyond_those_A": 2.71, "Voronoi_volume_A3": 13.3, "Bader_charge_e": 1.87}, "top_over_its_two_ends_eV": {"r²SCAN": [1.15, 2.82]}, "top_over_the_lowest_form_eV": {"r²SCAN": 3.02}}, {"hop": 2, "between_forms": ["D", "E"], "atoms_that_move_A": [["Rh", 4.42]], "Rh_at_the_top": {"height_A": 0.28, "neighbours_A": {"N": [2.19, 2.41, 2.55, 2.76], "Ta": [2.27], "Si": [2.28, 2.44], "Rh": [2.71, 2.72, 2.88]}, "next_atom_beyond_those_A": 3.17, "Voronoi_volume_A3": 12.6, "Bader_charge_e": -0.3}, "top_over_its_two_ends_eV": {"r²SCAN": [2.21, 1.58]}, "top_over_the_lowest_form_eV": {"r²SCAN": 3.28}}], "lowest_route_along_[-101]": {"hops_in_a_repeat": 23, "repeat_A": {"[-101]": 13.44, "[1-21]": 0.0}, "highest_hop": 2, "migration_barrier_eV": {"r²SCAN": 3.28, "PBEsol": 3.74, "RPBE": 3.0}}, "lowest_route_along_[1-21]": {"hops_in_a_repeat": 23, "repeat_A": {"[-101]": 6.72, "[1-21]": 11.64}, "highest_hop": 2, "migration_barrier_eV": {"r²SCAN": 3.28, "PBEsol": 3.74, "RPBE": 3.0}}}], "result": {"in the perfect crystal": {"carried_in_r²SCAN_by": "Ta in place of Rh, with one Rh vacancy", "activation_energy_eV": {"r²SCAN": 3.71, "PBEsol": 4.05, "RPBE": 3.45}}, "along [-101]": {"carried_in_r²SCAN_by": "Ta in place of Rh, with one Rh vacancy", "activation_energy_eV": {"r²SCAN": 3.06, "PBEsol": 3.16, "RPBE": 2.93}}, "along [1-21]": {"carried_in_r²SCAN_by": "Ta in place of Rh, with one Rh vacancy", "activation_energy_eV": {"r²SCAN": 3.06, "PBEsol": 3.16, "RPBE": 2.93}}, "segregation_energy_eV_negative_if_bound": {"r²SCAN": -0.55, "PBEsol": -0.54, "RPBE": -0.54}, "easiest_top_over_the_lowest_state_in_the_perfect_crystal_eV": {"r²SCAN": 2.51, "PBEsol": 2.62, "RPBE": 2.39}, "easiest_direction_less_the_perfect_crystal_eV": {"r²SCAN": -0.65, "PBEsol": -0.89, "RPBE": -0.52}, "agreement": "The methods agree on the sign. In r²SCAN, PBEsol and RPBE the activation energy is lower along the interface. They span 0.37 eV, or 42% of the largest.", "with_the_segregation_energy_counted": {"about": "That difference plus the segregation energy is the change in the activation energy of the flux of Ta, while it's dilute and in equilibrium with the perfect crystal. A strongly bound one soon fills its sites, and then gains less.", "easiest_direction_less_the_perfect_crystal_eV": {"r²SCAN": -1.2, "PBEsol": -1.43, "RPBE": -1.07}, "agreement": "The methods agree on the sign. In r²SCAN, PBEsol and RPBE that flux has a lower activation energy along the interface. They span 0.36 eV, or 25% of the largest."}, "log10_rates": {"about": "The common logarithm of (kT/h) exp(−E/kT), per second, with that activation energy as E. The prefactor is assumed, and entropies and correlation are left out, so it may be off by a few powers of ten.", "at_100_C": {"easiest direction": {"r²SCAN": -28.4, "PBEsol": -29.8, "RPBE": -26.7, "spread": 3.1}, "perfect crystal": {"r²SCAN": -37.2, "PBEsol": -41.8, "RPBE": -33.7, "spread": 8.1}}, "at_400_C": {"easiest direction": {"r²SCAN": -9.8, "PBEsol": -10.5, "RPBE": -8.8, "spread": 1.7}, "perfect crystal": {"r²SCAN": -14.6, "PBEsol": -17.2, "RPBE": -12.7, "spread": 4.5}}}}, "structures": {"of": "Ta in place of Rh, with one Rh vacancy, at the interface, relaxed in r²SCAN", "cell_A": [[13.4368, 0.0, 0.0], [-6.7184, 11.6366, 0.0], [0.0, 0.0, 22.7301]], "interface_at_z_A": 11.37, "symbols": "Si Si Si N N N N Si Si Si N N N N Si Si Si N N N N Si Si Si N N N N Si Si Si N N N N Si Si Si N N N N Rh Rh Rh Rh Rh Rh Rh Rh Rh Rh Rh Rh Rh Rh Rh Rh Rh Rh Rh Rh Rh Rh Rh Rh Rh Si Si Si N N N N Si Si Si N N N N Si Si Si N N N N Si Si Si N N N N Si Si Si N N N N Si Si Si N N N N Si Si Si N N N N Si Si Si N N N N Si Si Si N N N N Si Si Si N N N N Si Si Si N N N N Si Si Si N N N N Si Si Si N N N N Si Si Si N N N N Si Si Si N N N N Si Si Si N N N N Si Si Si N N N N Si Si Si N N N N Rh Rh Rh Rh Rh Rh Rh Rh Rh Rh Rh Rh Rh Rh Rh Rh Rh Rh Rh Rh Rh Rh Rh Rh Rh Rh Rh Rh Rh Rh Rh Rh Rh Rh Rh Rh Rh Rh Rh Rh Rh Rh Rh Rh Rh Rh Rh Rh Rh Rh Rh Rh Rh Rh Rh Rh Rh Rh Rh Rh Rh Rh Rh Rh Rh Rh Rh Rh Rh Rh Rh Rh Rh Rh Rh Rh Rh Rh Rh Rh Rh Rh Rh Rh Rh Rh Rh Rh Rh Rh Rh Rh Rh Rh Rh Rh Rh Rh Ta", "lowest_form_A": [[5.54, 6.32, 21.01], [5.15, 9.35, 21.0], [2.75, 7.55, 20.96], [4.5, 7.74, 21.07], [11.21, 1.06, 20.9], [6.91, 1.42, 20.9], [2.03, 9.16, 20.9], [-1.2, 10.26, 21.0], [5.16, 1.6, 20.96], [-4.02, 11.43, 21.01], [-2.27, 11.63, 21.07], [4.49, 4.95, 20.89], [0.19, 5.29, 20.89], [2.04, 1.4, 20.89], [-1.2, 2.49, 20.96], [-1.53, 5.52, 21.01], [9.48, 3.67, 21.0], [-2.23, 3.91, 21.07], [-2.25, 8.87, 20.9], [6.88, 9.14, 20.9], [8.8, 5.27, 20.9], [7.87, 1.4, 22.33], [1.57, 10.0, 22.33], [10.71, 0.25, 22.33], [8.96, 0.0, 22.29], [2.17, 6.68, 22.28], [6.59, 6.1, 22.42], [4.6, 10.22, 22.42], [1.18, 5.32, 22.3], [1.52, 2.25, 22.3], [4.01, 4.08, 22.3], [2.24, 3.88, 22.2], [-4.73, 10.64, 22.42], [-0.17, 10.3, 22.42], [4.7, 2.54, 22.28], [7.78, 9.15, 22.37], [8.34, 6.04, 22.37], [-2.68, 8.09, 22.37], [-4.48, 7.76, 22.28], [9.01, 2.75, 22.42], [-0.16, 2.42, 22.28], [-1.86, 6.54, 22.42], [-5.71, 11.63, 1.37], [-0.47, 2.35, 1.54], [-1.8, 4.59, 1.66], [-3.11, 6.84, 1.65], [-4.36, 9.4, 1.65], [3.65, 0.03, 1.66], [2.27, 2.32, 1.72], [0.87, 4.64, 1.72], [-0.51, 6.89, 1.37], [-1.77, 9.26, 1.48], [-0.43, 11.61, 1.4], [4.92, 2.31, 1.54], [3.58, 4.69, 1.72], [2.26, 6.99, 1.54], [0.9, 9.22, 1.62], [8.96, 0.0, 1.68], [7.53, 2.38, 1.62], [6.22, 4.76, 1.37], [4.87, 7.02, 1.66], [3.6, 9.34, 1.4], [11.73, 0.05, 1.62], [10.27, 2.33, 1.4], [8.9, 4.66, 1.48], [7.47, 7.04, 1.65], [6.3, 9.36, 1.48], [5.64, 6.33, 12.3], [5.36, 9.47, 12.34], [2.92, 7.53, 12.44], [4.67, 7.82, 12.4], [11.35, 1.14, 12.38], [6.83, 1.31, 12.36], [2.23, 9.08, 12.41], [-1.04, 10.13, 12.31], [5.12, 1.54, 12.35], [-3.99, 11.35, 12.33], [-2.2, 11.49, 12.38], [4.48, 5.02, 12.26], [0.28, 5.54, 12.4], [2.12, 1.36, 12.3], [-0.96, 2.41, 12.32], [-1.47, 5.51, 12.3], [9.56, 3.5, 12.13], [11.38, 3.84, 12.18], [-2.06, 8.71, 12.24], [7.04, 9.17, 12.33], [8.79, 5.12, 12.16], [7.96, 1.4, 13.64], [1.64, 10.01, 13.7], [10.77, 0.22, 13.68], [9.03, -0.01, 13.61], [2.37, 6.67, 13.84], [6.6, 6.27, 13.74], [4.81, 10.27, 13.76], [1.28, 5.32, 13.76], [1.65, 2.28, 13.71], [4.02, 4.09, 13.67], [2.29, 3.89, 13.61], [-4.42, 10.54, 13.8], [-0.11, 10.14, 13.76], [4.69, 2.47, 13.75], [8.03, 9.11, 13.72], [8.34, 6.06, 13.62], [-2.65, 7.89, 13.67], [-4.39, 7.68, 13.6], [9.03, 2.8, 13.67], [-0.08, 2.48, 13.8], [-2.0, 6.29, 13.76], [5.59, 6.32, 15.17], [5.27, 9.37, 15.18], [2.82, 7.58, 15.23], [4.57, 7.76, 15.16], [11.26, 1.03, 15.16], [7.0, 1.44, 15.13], [2.09, 9.18, 15.19], [-1.14, 10.19, 15.17], [5.26, 1.61, 15.17], [-3.92, 11.43, 15.2], [4.55, -0.01, 15.15], [4.55, 4.9, 15.14], [0.28, 5.32, 15.19], [2.09, 1.41, 15.17], [-1.14, 2.44, 15.18], [-1.48, 5.46, 15.19], [9.51, 3.66, 15.12], [11.26, 3.85, 15.13], [-2.17, 8.76, 15.13], [7.02, 9.15, 15.16], [8.78, 5.26, 15.12], [7.97, 1.42, 16.58], [1.58, 10.03, 16.61], [10.75, 0.18, 16.59], [9.0, -0.0, 16.59], [2.28, 6.72, 16.65], [6.55, 6.3, 16.62], [4.77, 10.22, 16.62], [1.25, 5.3, 16.62], [1.58, 2.26, 16.61], [4.04, 4.06, 16.58], [2.29, 3.88, 16.59], [-4.44, 10.59, 16.64], [-0.18, 10.19, 16.63], [4.76, 2.46, 16.6], [7.97, 9.16, 16.61], [8.3, 6.12, 16.57], [-2.68, 7.93, 16.59], [-4.43, 7.74, 16.58], [9.0, 2.84, 16.6], [-0.17, 2.43, 16.63], [-1.97, 6.32, 16.62], [5.56, 6.33, 18.07], [5.22, 9.36, 18.07], [2.77, 7.57, 18.08], [4.52, 7.75, 18.09], [11.24, 1.02, 18.04], [6.98, 1.44, 18.03], [2.03, 9.17, 18.06], [-1.17, 10.21, 18.07], [5.22, 1.6, 18.05], [-3.96, 11.44, 18.09], [4.51, -0.0, 18.08], [4.53, 4.9, 18.03], [0.25, 5.32, 18.05], [2.03, 1.4, 18.05], [-1.17, 2.46, 18.06], [-1.51, 5.49, 18.08], [9.48, 3.68, 18.06], [-2.21, 3.87, 18.08], [-2.19, 8.78, 18.04], [6.97, 9.18, 18.05], [8.76, 5.28, 18.04], [7.94, 1.43, 19.48], [1.54, 10.04, 19.48], [10.72, 0.18, 19.48], [8.97, 0.0, 19.51], [2.25, 6.72, 19.5], [6.52, 6.31, 19.53], [4.72, 10.21, 19.52], [1.22, 5.3, 19.49], [1.54, 2.27, 19.48], [4.01, 4.07, 19.47], [2.26, 3.88, 19.49], [-4.49, 10.59, 19.54], [-0.21, 10.22, 19.53], [4.73, 2.46, 19.48], [7.92, 9.16, 19.5], [8.27, 6.14, 19.48], [-2.72, 7.96, 19.48], [-4.46, 7.75, 19.51], [8.98, 2.84, 19.52], [-0.21, 2.45, 19.5], [-1.99, 6.36, 19.53], [-4.5, 10.88, 3.79], [0.86, 1.53, 3.76], [-0.5, 3.84, 3.82], [-1.81, 6.2, 3.79], [-3.13, 8.52, 3.75], [-1.8, 10.87, 3.81], [3.61, 1.55, 3.83], [2.21, 3.88, 3.88], [0.85, 6.22, 3.78], [-0.47, 8.53, 3.81], [0.86, 10.86, 3.8], [6.26, 1.54, 3.69], [4.92, 3.88, 3.78], [3.53, 6.25, 3.82], [2.22, 8.56, 3.7], [3.56, 10.88, 3.82], [8.93, 1.57, 3.8], [7.57, 3.89, 3.81], [6.23, 6.2, 3.8], [4.88, 8.56, 3.79], [6.25, 10.87, 3.81], [11.59, 1.56, 3.69], [10.27, 3.86, 3.8], [8.9, 6.19, 3.74], [7.58, 8.58, 3.75], [-3.18, 10.09, 5.97], [2.18, 0.8, 5.95], [0.83, 3.1, 5.99], [-0.49, 5.44, 5.98], [-1.84, 7.77, 5.94], [-0.5, 10.09, 6.01], [4.91, 0.8, 6.0], [3.54, 3.09, 6.02], [2.19, 5.44, 6.03], [0.85, 7.77, 6.01], [2.17, 10.08, 5.96], [7.58, 0.8, 5.97], [6.23, 3.1, 5.99], [4.87, 5.42, 5.97], [3.52, 7.78, 5.97], [4.88, 10.08, 5.99], [10.26, 0.78, 5.98], [8.92, 3.13, 6.0], [7.55, 5.44, 5.98], [6.22, 7.78, 5.95], [-5.87, 10.1, 5.97], [12.92, 0.78, 5.97], [11.58, 3.09, 5.99], [10.24, 5.45, 5.96], [-4.53, 7.78, 5.88], [-1.88, 9.34, 8.18], [3.49, 0.04, 8.1], [2.15, 2.33, 8.17], [0.76, 4.66, 8.27], [-0.49, 7.0, 8.16], [0.78, 9.33, 8.25], [6.22, 0.06, 8.17], [4.86, 2.36, 8.28], [3.5, 4.65, 8.19], [2.18, 6.97, 8.25], [3.48, 9.29, 8.16], [8.89, 0.01, 8.17], [7.61, 2.39, 8.19], [6.21, 4.63, 8.16], [4.86, 6.96, 8.1], [6.2, 9.28, 8.18], [4.86, 11.58, 8.17], [10.25, 2.35, 8.22], [8.93, 4.69, 8.19], [7.61, 7.04, 8.12], [-4.53, 9.3, 8.15], [0.81, 0.03, 8.13], [-0.52, 2.29, 8.2], [-1.89, 4.66, 8.11], [-3.22, 7.03, 8.11], [-0.62, 8.52, 10.5], [-1.93, 11.07, 10.28], [3.46, 1.71, 10.55], [2.1, 3.85, 10.31], [2.01, 8.56, 10.42], [0.74, 10.88, 10.42], [6.35, 1.69, 10.36], [4.88, 3.98, 10.48], [3.3, 6.11, 10.58], [4.74, 8.4, 10.31], [3.44, 10.82, 10.33], [8.98, 1.74, 10.42], [7.66, 4.01, 10.5], [6.3, 6.23, 10.15], [7.54, 8.55, 10.45], [6.15, 10.78, 10.39], [11.52, 1.34, 10.34], [8.93, 6.27, 10.43], [-3.22, 8.6, 10.47], [-4.6, 10.86, 10.2], [0.79, 1.54, 10.64], [-0.78, 3.83, 10.31], [-1.94, 6.24, 10.19], [0.7, 6.16, 10.53]], "top_of_the_easiest_route_A": [[5.54, 6.32, 21.01], [5.15, 9.35, 21.0], [2.75, 7.55, 20.96], [4.5, 7.74, 21.07], [11.21, 1.06, 20.9], [6.91, 1.42, 20.9], [2.03, 9.16, 20.9], [-1.2, 10.26, 21.0], [5.16, 1.6, 20.96], [-4.02, 11.43, 21.01], [-2.27, 11.63, 21.07], [4.49, 4.95, 20.89], [0.19, 5.29, 20.89], [2.04, 1.4, 20.89], [-1.2, 2.49, 20.96], [-1.53, 5.52, 21.01], [9.48, 3.67, 21.0], [-2.23, 3.91, 21.07], [-2.25, 8.87, 20.9], [6.88, 9.14, 20.9], [8.8, 5.27, 20.9], [7.87, 1.4, 22.33], [1.57, 10.0, 22.33], [10.71, 0.25, 22.33], [8.96, 0.0, 22.29], [2.17, 6.68, 22.28], [6.59, 6.1, 22.42], [4.6, 10.22, 22.42], [1.18, 5.32, 22.3], [1.52, 2.25, 22.3], [4.01, 4.08, 22.3], [2.24, 3.88, 22.2], [-4.73, 10.64, 22.42], [-0.17, 10.3, 22.42], [4.7, 2.54, 22.28], [7.78, 9.15, 22.37], [8.34, 6.04, 22.37], [-2.68, 8.09, 22.37], [-4.48, 7.76, 22.28], [9.01, 2.75, 22.42], [-0.16, 2.42, 22.28], [-1.86, 6.54, 22.42], [-5.71, 11.63, 1.37], [-0.47, 2.35, 1.54], [-1.8, 4.59, 1.66], [-3.11, 6.84, 1.65], [-4.36, 9.4, 1.65], [3.65, 0.03, 1.66], [2.27, 2.32, 1.72], [0.87, 4.64, 1.72], [-0.51, 6.89, 1.37], [-1.77, 9.26, 1.48], [-0.43, 11.61, 1.4], [4.92, 2.31, 1.54], [3.58, 4.69, 1.72], [2.26, 6.99, 1.54], [0.9, 9.22, 1.62], [8.96, 0.0, 1.68], [7.53, 2.38, 1.62], [6.22, 4.76, 1.37], [4.87, 7.02, 1.66], [3.6, 9.34, 1.4], [11.73, 0.05, 1.62], [10.27, 2.33, 1.4], [8.9, 4.66, 1.48], [7.47, 7.04, 1.65], [6.3, 9.36, 1.48], [5.6, 6.36, 12.3], [5.26, 9.49, 12.3], [2.84, 7.51, 12.36], [4.61, 7.84, 12.39], [11.23, 1.2, 12.39], [6.77, 1.37, 12.4], [2.16, 9.08, 12.38], [-1.18, 10.07, 12.32], [5.08, 1.55, 12.38], [-4.02, 11.37, 12.32], [-2.25, 11.5, 12.39], [4.5, 5.01, 12.28], [0.13, 5.27, 12.28], [2.08, 1.37, 12.29], [-1.19, 2.56, 12.36], [-1.59, 5.54, 12.3], [9.31, 3.68, 12.31], [11.08, 3.93, 12.38], [-2.25, 8.72, 12.2], [7.02, 9.22, 12.31], [8.67, 5.28, 12.29], [7.88, 1.39, 13.68], [1.56, 10.01, 13.67], [10.7, 0.24, 13.68], [8.95, -0.0, 13.62], [2.25, 6.67, 13.76], [6.51, 6.35, 13.78], [4.76, 10.3, 13.75], [1.19, 5.28, 13.67], [1.56, 2.28, 13.68], [3.96, 4.1, 13.67], [2.24, 3.89, 13.58], [-4.51, 10.61, 13.82], [-0.19, 10.14, 13.74], [4.63, 2.48, 13.77], [7.9, 9.24, 13.8], [8.22, 6.15, 13.69], [-2.7, 7.94, 13.65], [-4.51, 7.81, 13.46], [8.87, 2.84, 13.75], [-0.18, 2.5, 13.77], [-2.05, 6.35, 13.77], [5.5, 6.35, 15.19], [5.16, 9.38, 15.18], [2.71, 7.58, 15.18], [4.46, 7.77, 15.16], [11.19, 1.05, 15.17], [6.93, 1.42, 15.17], [2.02, 9.18, 15.16], [-1.2, 10.21, 15.16], [5.19, 1.62, 15.19], [-3.98, 11.48, 15.22], [4.49, 0.01, 15.16], [4.48, 4.92, 15.15], [0.22, 5.32, 15.14], [2.01, 1.44, 15.16], [-1.2, 2.46, 15.18], [-1.53, 5.48, 15.18], [9.43, 3.7, 15.16], [11.19, 3.88, 15.15], [-2.26, 8.79, 15.13], [6.92, 9.19, 15.21], [8.73, 5.33, 15.15], [7.91, 1.43, 16.6], [1.53, 10.03, 16.59], [10.7, 0.2, 16.6], [8.95, 0.01, 16.59], [2.22, 6.74, 16.62], [6.49, 6.33, 16.63], [4.7, 10.23, 16.63], [1.19, 5.31, 16.59], [1.52, 2.28, 16.6], [3.98, 4.08, 16.59], [2.23, 3.89, 16.58], [-4.5, 10.62, 16.65], [-0.23, 10.19, 16.61], [4.71, 2.47, 16.62], [7.92, 9.19, 16.64], [8.24, 6.16, 16.6], [-2.73, 7.95, 16.59], [-4.49, 7.77, 16.56], [8.93, 2.87, 16.62], [-0.23, 2.45, 16.62], [-2.01, 6.35, 16.62], [5.52, 6.34, 18.09], [5.18, 9.37, 18.08], [2.73, 7.57, 18.06], [4.48, 7.76, 18.08], [11.21, 1.03, 18.05], [6.94, 1.45, 18.05], [2.0, 9.18, 18.04], [-1.2, 10.22, 18.07], [5.19, 1.62, 18.06], [-3.99, 11.45, 18.1], [4.47, 0.0, 18.09], [4.49, 4.91, 18.04], [0.22, 5.33, 18.04], [2.0, 1.42, 18.04], [-1.21, 2.47, 18.06], [-1.54, 5.5, 18.08], [9.45, 3.7, 18.07], [-2.24, 3.89, 18.08], [-2.23, 8.79, 18.04], [6.93, 9.2, 18.06], [8.72, 5.3, 18.04], [7.92, 1.43, 19.48], [1.52, 10.03, 19.48], [10.7, 0.19, 19.48], [8.95, 0.0, 19.51], [2.23, 6.73, 19.49], [6.51, 6.32, 19.53], [4.7, 10.22, 19.52], [1.2, 5.31, 19.48], [1.52, 2.27, 19.48], [3.99, 4.07, 19.48], [2.24, 3.88, 19.49], [-4.5, 10.6, 19.54], [-0.23, 10.22, 19.52], [4.71, 2.46, 19.5], [7.91, 9.17, 19.5], [8.26, 6.15, 19.49], [-2.73, 7.96, 19.49], [-4.48, 7.76, 19.5], [8.96, 2.85, 19.52], [-0.23, 2.46, 19.49], [-2.01, 6.36, 19.53], [-4.47, 10.87, 3.79], [0.88, 1.52, 3.76], [-0.46, 3.83, 3.83], [-1.78, 6.19, 3.79], [-3.1, 8.52, 3.75], [-1.77, 10.87, 3.8], [3.63, 1.55, 3.82], [2.24, 3.87, 3.88], [0.88, 6.22, 3.76], [-0.45, 8.52, 3.8], [0.88, 10.85, 3.8], [6.29, 1.54, 3.7], [4.95, 3.88, 3.76], [3.56, 6.24, 3.83], [2.25, 8.55, 3.69], [3.6, 10.85, 3.81], [8.96, 1.56, 3.8], [7.61, 3.89, 3.81], [6.26, 6.2, 3.79], [4.91, 8.54, 3.8], [6.29, 10.86, 3.82], [11.63, 1.54, 3.69], [10.31, 3.86, 3.81], [8.93, 6.18, 3.74], [7.61, 8.57, 3.75], [-3.12, 10.07, 5.95], [2.23, 0.78, 5.95], [0.88, 3.09, 6.02], [-0.43, 5.43, 5.95], [-1.79, 7.75, 5.97], [-0.45, 10.08, 5.98], [4.96, 0.79, 5.98], [3.6, 3.08, 6.02], [2.25, 5.44, 6.01], [0.9, 7.76, 5.98], [2.22, 10.07, 5.95], [7.63, 0.78, 5.95], [6.28, 3.09, 5.99], [4.93, 5.4, 5.96], [3.56, 7.76, 5.99], [4.93, 10.06, 6.0], [10.32, 0.75, 5.96], [8.98, 3.1, 5.98], [7.62, 5.42, 5.97], [6.28, 7.75, 5.96], [-5.82, 10.07, 5.98], [12.98, 0.76, 5.99], [11.65, 3.06, 5.99], [10.3, 5.42, 5.96], [-4.47, 7.75, 5.87], [-1.84, 9.32, 8.2], [3.58, 0.01, 8.08], [2.23, 2.3, 8.17], [0.9, 4.65, 8.16], [-0.44, 6.99, 8.14], [0.81, 9.3, 8.2], [6.28, 0.03, 8.15], [4.93, 2.34, 8.27], [3.59, 4.64, 8.16], [2.22, 6.96, 8.27], [3.54, 9.28, 8.15], [8.96, -0.02, 8.13], [7.66, 2.36, 8.19], [6.29, 4.64, 8.14], [4.92, 6.93, 8.1], [6.28, 9.22, 8.2], [4.97, 11.54, 8.22], [10.35, 2.27, 8.15], [9.01, 4.64, 8.17], [7.68, 6.99, 8.11], [-4.48, 9.23, 8.13], [0.89, -0.03, 8.14], [-0.42, 2.29, 8.28], [-1.74, 4.64, 8.1], [-3.17, 7.0, 8.13], [-0.72, 8.56, 10.5], [-1.82, 11.08, 10.28], [3.58, 1.74, 10.52], [2.23, 3.87, 10.29], [0.78, 6.2, 10.5], [2.04, 8.58, 10.37], [0.85, 10.88, 10.3], [6.41, 1.62, 10.37], [5.01, 3.99, 10.49], [3.44, 6.09, 10.53], [4.74, 8.37, 10.28], [3.57, 10.77, 10.34], [9.02, 1.52, 10.32], [7.69, 3.89, 10.41], [6.37, 6.3, 10.19], [6.34, 10.62, 10.46], [11.66, 1.35, 10.37], [10.5, 3.77, 10.29], [9.01, 6.22, 10.46], [-4.44, 10.77, 10.18], [0.95, 1.44, 10.51], [-0.29, 3.79, 10.5], [-1.84, 6.23, 10.16], [8.52, 8.5, 11.1]]}, "run_times": ["search for forms and paths on the learned potential PET-MAD, 29 runs (107 to 294 atoms): 2 to 7,858 s each on 8 vCPUs (AMD EPYC, AMD EPYC 9755, Intel Xeon).", "search for forms and paths on the learned potential PET-MAD, 3 runs (292 to 294 atoms): 78 to 18,055 s each on 16 vCPUs (AMD EPYC 9755, Intel Xeon).", "force constants on the learned potential PET-MAD, from which DFT's optimiser starts, 23 runs (292 to 294 atoms): 113 to 824 s each on 8 vCPUs (AMD EPYC, AMD EPYC 9755, Intel Xeon).", "r²SCAN relaxations of forms, paths and saddles in the DFT code, 30 runs (292 to 294 atoms): 15 to 271 s each on one H100.", "r²SCAN single point, with a search for lower electronic states, in the DFT code, 23 runs (107 to 294 atoms): 35 to 138 s each on one H100.", "PBEsol stresses of the perfect crystal, for its lattice, in the DFT code (1 atoms): 6 s on 16 vCPUs (AMD EPYC).", "PBEsol single point, with a search for lower electronic states, in the DFT code, 9 runs (107 to 294 atoms): 23 to 57 s each on one H100.", "RPBE stresses of the perfect crystal, for its lattice, in the DFT code (1 atoms): 5 s on 16 vCPUs (AMD EPYC).", "RPBE single point, with a search for lower electronic states, in the DFT code, 9 runs (107 to 294 atoms): 23 to 61 s each on one H100.", "r²SCAN single point, with a search for lower electronic states, in the DFT code (293 atoms): 112 s on one H200.", "PBEsol single point, with a search for lower electronic states, in the DFT code, 2 runs (108 to 293 atoms): 21 to 47 s each on one H200.", "RPBE single point, with a search for lower electronic states, in the DFT code, 2 runs (108 to 293 atoms): 22 to 56 s each on one H200.", "r²SCAN relaxations of forms, paths and saddles in the DFT code, 8 runs (107 to 108 atoms): 341 to 831 s each on 8 vCPUs (AMD EPYC 9755, Intel Xeon, Intel Xeon 6975P-C, Intel Xeon Platinum 8488C)."]}